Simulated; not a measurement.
{"formula": "TbYV2O8", "space_group": "I-4m2", "property": "relaxed structure and formation energy", "method": {"name": "r²SCAN", "program": "our DFT code", "known_error": "On compounds of trivalent lanthanides with 4f in the core in our tests, it missed measured volumes by 1.5% and five formation enthalpies by 0.1 eV per atom on average. Its competing phases and elements may have used any of our builds. Put on one zero, their energies agreed within 0.13 meV per atom in nine of ten, but about one magnetic run in fifty ended in another state."}, "notes": ["A learned potential took the relaxation's first steps, and DFT finished it. No distortion of lower symmetry was looked for, except any that an order of spins or orbitals brings, so the crystal may be unstable against one.", "The hull is built from a list of measured and predicted phases of these elements, in the same method. Most of those were relaxed by a learned potential and then loosely by DFT, which in a few left the potential's cell as it was.", "A label such as V1 counts that element's sites, in the structure's order.", "Our list of phases has no other structure of this formula, so none was compared.", "Tb is calculated as trivalent, with its 4f electrons held in the core, so their moment and levels are left out. Its PAW file is pslibrary's, regenerated with an added f projector that was set by agreement with VASP.", "Holding 4f in the core leaves false steps in formation energy from one lanthanide to the next. In our tests against measurement, and relative to La₂O₃, the sesquioxides in plain r²SCAN are bound too weakly by 0.4 eV for each Pr, 0.25 for Nd and 0.1 for Sm, and too strongly by up to 0.1 for Tb to Er and 0.2 for Tm. Gd's and Lu's, with 4f in the valence, are 0.15 and 0.2 too weak on that scale. The steps are smaller in alloys. The energy above the hull mostly cancels these steps. A frozen 4f shell overstates the lanthanides' contraction. In our r²SCAN tests against measured cells, insulators' volumes were typically 2% too large with Pr or Nd and 1 to 2% too small with Dy to Tm, against 0.5% too large with Y, La or Lu. Tb's filled 4f level can really lie above the anions' bands, and narrow the gap greatly. Tb₂O₃'s measured optical gap is 3.8 eV (quoted by Gillen et al., arXiv:1208.0503), while in our test HSE06 gave 5.1 with Tb's 4f shell frozen.", "The gap in r²SCAN is usually too narrow, unless a real 4f level lies inside it."], "values": {"formation_energy_eV_per_atom": -3.302, "energy_above_hull_meV_per_atom": 0, "band_gap_eV": 3.34, "gap_is_direct": true, "least_direct_gap_eV": 3.34, "density_g_per_cm3": 4.94, "volume_Å3_per_atom": 13.37, "magnetic_order_without_4f_moments": "none", "dimensions_of_bonding": 3, "is_polar": false, "nearest_neighbours_Å": {"V–O": 1.71, "Tb–O": 2.31, "Y–O": 2.31}, "neighbours": {"Tb": "8 O (4 at 2.31 and 4 at 2.44 Å) [distorted TbO₈ triangular dodecahedron]", "Y": "8 O (4 at 2.31 and 4 at 2.43 Å) [distorted YO₈ triangular dodecahedron]", "V1": "4 O at 1.71 Å [VO₄ tetrahedron, angles 101 to 114°]", "V2": "4 O at 1.71 Å [VO₄ tetrahedron, angles 100 to 114°]", "O1": "1 V at 1.71 Å, 1 Y at 2.31 Å and 1 Tb at 2.44 Å", "O2": "1 V at 1.71 Å, 1 Tb at 2.31 Å and 1 Y at 2.43 Å"}, "shortest_distances_of_other_pairs_Å": {"Tb–V": 3.14, "Y–V": 3.14, "Tb–Y": 3.9, "V–V": 3.9}, "lowest_mixture_of_other_formulas": [{"formula": "TbVO4", "space_group": "I4_1/amd", "share_of_atoms": 0.5, "formation_energy_eV_per_atom": -3.31, "structure_is_from": "the Materials Project"}, {"formula": "YVO4", "space_group": "I4_1/amd", "share_of_atoms": 0.5, "formation_energy_eV_per_atom": -3.294, "structure_is_from": "the Materials Project"}], "energy_above_that_mixture_meV_per_atom": 0}, "structure": {"cell": {"a": 7.144, "c": 6.287}, "sites": [["Tb", "2a", 0, 0, 0], ["Y", "2c", 0, 0.5, 0.25], ["V", "2b", 0, 0, 0.5], ["V", "2d", 0, 0.5, 0.75], ["O", "8i", 0.1839, 0, 0.6733], ["O", "8i", 0.3166, 0, 0.0762]], "relaxed_in": "r²SCAN", "before_relaxation": {"source": "a guess, made by putting other elements into another crystal's structure, and relaxing or resizing it with learned potentials", "space_group": "I-4m2", "cell": {"a": 7.175, "c": 6.294}, "sites": [["Tb", "2a", 0, 0, 0], ["Y", "2c", 0, 0.5, 0.25], ["V", "2b", 0, 0, 0.5], ["V", "2d", 0, 0.5, 0.75], ["O", "8i", 0.1846, 0, 0.6755], ["O", "8i", 0.316, 0, 0.0739]]}}, "notes_on_the_results": {"notes": ["Through its 8 O, Tb shares edges with 4 Y and 2 V, and corners with 4 V. Through its 8 O, Y shares edges with 4 Tb and 2 V, and corners with 4 V. Through its 4 O, V1 shares edges with 2 Tb, and corners with 4 Y. Through its 4 O, V2 shares edges with 2 Y, and corners with 4 Tb.", "The formation energy is relative to hcp Tb (taken without spin, though weak 5d moments would lower that metal by about 20 meV per atom in r²SCAN with 4f frozen), hcp Y (ferromagnetic in r²SCAN, unlike the real metal; the moments lower that metal by about 40 meV per Y atom), bcc V and O₂ molecules.", "The relaxed crystal is itself among the listed phases, one built by analogy with a form of GdYV₂O₈.", "No moments survive from a start with parallel spins.", "The band gap is direct, at Γ."]}, "run_times": {"relaxation_and_ground_state": ["The learned potential PET-OMat, first guess at the structure, which DFT may not use (12 atoms): 7 s on 4 vCPUs (Intel Xeon).", "Our DFT code, r²SCAN single point, 2 runs (12 atoms): 6 s (4×4×4 k-mesh, spin-polarised) and 7 s (256 k-points) on 4 vCPUs (AMD EPYC).", "Our DFT code, r²SCAN relaxation (12 atoms, 4×4×4 k-mesh, 6 steps): 8 s on 4 vCPUs (AMD EPYC).", "Our DFT code, r²SCAN single point with band energies, 3 runs (12 atoms, 4×4×4 k-mesh): from 4 s (bands at 9 k-points) to 6 s (bands at 60 k-points) on 4 vCPUs (AMD EPYC), summing to 15 s.", "Together these used 2.9 vCPU-minutes."]}}